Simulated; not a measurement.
{"formula": "MgS", "space_group": "R3m", "property": "Seebeck coefficient against doping and temperature", "of": {"carriers": "electrons"}, "method": {"name": "Boltzmann equation at a constant relaxation time, on r²SCAN's bands with spin–orbit coupling", "program": "The DFT code and BoltzTraP2 26.3.1", "known_error": "In our only tests with gaps over 1 eV in r²SCAN, on three oxides and TiCoSb, whose gaps reach 2.2 eV, it fell short of all 14 measured coefficients, typically by a third. Our checks add no k-points between the lines that a note describes, so a value can occasionally be off by several times what they show, above all where many bands cross near an edge, as in a supercell."}, "notes": ["Each mass is that of one parabolic band with as many electrons and the same conductivity or Seebeck coefficient.", "The values without an axis are for grains of all orientations side by side.", "While one sign of carrier conducts, the coefficient depends on how the relaxation time changes with energy, and not on its length. The second set of values has scattering in proportion to the density of states, which in doped crystals missed measurements by more, nearly always falling short, and sometimes had the wrong sign.", "Doping only moves the Fermi level in the static crystal's bands, which is crude at 10²¹ per cm³. Phonon drag and polarons are left out, and whether the crystal can be so doped or so heated isn't calculated.", "The remaining notes are on the crystal's structure and ground state.", "The gap in r²SCAN is typically 20 to 30% too narrow, by our tests."], "caution": "Some of these results are doubtful; see the notes after them.", "structure": {"cell": {"a": 4.019, "c": 29.198}, "sites": [["Mg", "3a", 0, 0, 0], ["Mg", "3a", 0, 0, 0.2217], ["Mg", "3a", 0, 0, 0.4442], ["S", "3a", 0, 0, 0.084], ["S", "3a", 0, 0, 0.306], ["S", "3a", 0, 0, 0.5282]], "relaxed_in": "r²SCAN", "starting_structure": "a calculated one from the Alexandria database"}, "values": {"net_doping_per_cm3": [1e+18, 1e+19, 1e+20, 1e+21], "seebeck_coefficient_microvolt_per_K": {"300 K": [-330, -149, -40, null], "600 K": [-420, -228, -79, null], "900 K": [-476, -282, -118, null]}, "seebeck_coefficient_with_scattering_by_density_of_states_microvolt_per_K": {"300 K": [-285, -112, -22, null], "600 K": [-372, -183, -45, null], "900 K": [-422, -229, -67, null]}, "seebeck_coefficient_by_axis_microvolt_per_K": {"a": {"300 K": [-330, -149, -40, null], "600 K": [-420, -229, -79, null], "900 K": [-477, -282, -120, null]}, "c": {"300 K": [-330, -149, -40, null], "600 K": [-420, -228, -79, null], "900 K": [-475, -280, -115, null]}}, "conductivity_over_relaxation_time_1e18_per_ohm_m_s": {"300 K": [0.098, 0.97, 8.7, null], "600 K": [0.095, 0.94, 8.6, null], "900 K": [0.091, 0.9, 8.3, null]}, "conductivity_over_relaxation_time_by_axis_1e18_per_ohm_m_s": {"a": {"300 K": [0.098, 0.96, 8.7, null], "600 K": [0.094, 0.93, 8.5, null], "900 K": [0.091, 0.9, 8.3, null]}, "c": {"300 K": [0.1, 0.98, 8.8, null], "600 K": [0.096, 0.95, 8.7, null], "900 K": [0.092, 0.91, 8.3, null]}}, "fermi_level_above_the_conduction_band_bottom_eV": {"300 K": [-0.03, 0.05, 0.26, null], "600 K": [-0.12, 0.01, 0.25, null], "900 K": [-0.23, -0.04, 0.23, null]}, "conductivity_mass_in_electron_masses": {"300 K": [0.29, 0.29, 0.32, null], "600 K": [0.3, 0.3, 0.33, null], "900 K": [0.31, 0.31, 0.34, null]}, "seebeck_mass_in_electron_masses": {"300 K": [0.28, 0.28, 0.29, null], "600 K": [0.28, 0.28, 0.3, null], "900 K": [0.29, 0.29, 0.32, null]}, "highest_power_factor_over_relaxation_time_1e10_W_per_m_K2_s": {"300 K": 2.2, "600 K": 6.2, "900 K": 19}, "doping_at_that_power_factor_per_cm3": {"300 K": 1e+19, "600 K": 3e+20, "900 K": 4e+20}, "seebeck_coefficient_at_that_power_factor_microvolt_per_K": {"300 K": -131, "600 K": -53, "900 K": -87}, "with_a_coefficient_of_at_least_100_microvolt_per_K": {"highest_power_factor_over_relaxation_time_1e10_W_per_m_K2_s": {"600 K": 6.0, "900 K": 12}, "doping_at_that_power_factor_per_cm3": {"600 K": 4e+19, "900 K": 2e+20}, "seebeck_coefficient_at_that_power_factor_microvolt_per_K": {"600 K": -134, "900 K": -100}}, "gap_of_these_bands_eV": 4.13}, "ground_state": {"method": "r²SCAN", "program": "dft", "energy_above_hull_meV_per_atom": 26, "magnetic_order": "none"}, "notes_on_the_results": {"notes": ["The bands have a gap of 4.13 eV, against a gap of 4.15 eV without spin–orbit coupling.", "Within 0.3 eV of their bottom, the conduction bands have minima at Γ (one valley).", "The sums count the calculated bands' states within 1.2 eV of the band edges, with BoltzTraP2's limit on the Fermi function's argument (fd._FD_XMAX) set to 60. For the second set, our script finds the mean squared velocity at each energy in bins of 0.005 meV, on up to eight randomly shifted k-meshes.", "BoltzTraP2 interpolated the bands from 611 k-points that symmetry leaves distinct, and misses further points near the edges by about 1 meV. The crystal's lattice planes lie up to 9.7 Å apart, so each k-point near a band edge was put on a line of 16 across the zone, at right angles to those planes. As a check, the sums were repeated with lines of half as many, and with a Fourier series that is smoother from one line to the next, each time with other random shifts. That changes the given tables of Seebeck coefficients and conductivities by 2% or less, with a coefficient's size taken as at least 86 μV/K and at most 500.", "A null Seebeck coefficient at one doping is where the Fermi level would lie over 0.5 eV beyond the gap, which wasn't calculated.", "The highest power factor is sought among the dopings of 10¹⁷ to 10²¹ per cm³ that give the coefficient the carriers' own sign, and leave the Fermi level within 0.5 eV of the gap. At 600 and 900 K it is still rising at one of those limits. At 600 and 900 K its coefficient is under 100 μV/K in size, so the carriers' own conduction of heat would leave a poor thermoelectric.", "The remaining notes are on the crystal's structure and ground state.", "The crystal lies 26 meV per atom above another structure of this formula, a measured one (COD 9008672) in space group Fm-3m."]}, "run_times": {"this_property": ["r²SCAN+SOC single point with band energies, 2 runs (6 atoms, 100 k-points): 8 s (bands at 48 k-points) and 9 s (bands at 57 k-points) on 16 vCPUs (AMD EPYC).", "r²SCAN+SOC single point with band energies (6 atoms, 100 k-points, bands at 12 k-points): 12 s on 4 vCPUs (AMD EPYC).", "r²SCAN+SOC single point with band energies, 3 runs (6 atoms, 100 k-points, bands at 176 k-points): 55 to 94 s each on 4 vCPUs (Intel Xeon), summing to 3.5 min.", "BoltzTraP2, band interpolation and Boltzmann transport, 3 runs (6 atoms, 20 bands): from 64 s (311 irreducible k-points) to 72 s (611 irreducible k-points) on 4 vCPUs (AMD EPYC), summing to 3.4 min.", "BoltzTraP2, band interpolation and search for valleys (6 atoms, 20 bands, 89 irreducible k-points): 7 s on 4 vCPUs (AMD EPYC).", "Together these used 33 vCPU-minutes."]}}